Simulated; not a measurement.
{"material": "P4₂/mnm RuO₂(110) on Pnnm CuSe₂(101)", "family": "joints between two conductors", "design": {"substrate": "CuSe2", "film": "RuO2", "fit": 1}, "method": "One abrupt interface between two stoichiometric slabs in vacuum, at 0 K, with the film strained to the substrate. Indices are on the axes of each space group's standard setting. Each crystal was relaxed beforehand in r²SCAN+rVV10 in VASP. The learned potential PET-MAD ranked its faces and endings, and with D3 chose the arrangement, and but for magnetic metals and some other magnets set the film's thinning and inner displacements and each slab's far face, which DFT holds as they are. r²SCAN+rVV10 in our DFT code (PAW, 480 eV, dipole correction) relaxed up to 6 Å on each side of the interface, and the same atoms of each slab alone, for up to three pairs of endings. The values are those of the pair with the highest work of separation less the cost of its two cuts, which is the potential's less what the bare slabs gain in DFT.", "check_against_measurements": {"summary": "The works were compared with published values for 30 pairs. The 6 pairs of solid elements, whose values rest on estimated surface energies, were 0.27 J/m² off (root mean square), but the 24 of a metal on a carbide, nitride or boride, mostly measured as liquid drops and then raised by 28% (the median by which the solid metals' calculated surface energies exceed their liquids' measured surface tensions), were 1.3 J/m² too high on average, and their differences hardly beat predicting none (1.15 against 1.26 J/m²). The work functions of 41 faces, nearly all of elements, were 0.31 eV off, and 0.11 eV too low on average. Works between other compounds, and the distance, are unchecked. About a fifth of the library was added after this comparison: most of its magnets, ordered alloys and semimetals, every crystal of over 24 atoms, and those with Pr, Nd or a noble gas.", "properties": {"work of separation": {"bar": "missed, with an error in a change of 1.18 J/m², against a bar of 0.45 and 1.44 for predicting no change", "least_change_taken_as_resolved": "1.45 J/m²"}, "contact potential": {"bar": "missed, with an error in a change of 0.41 eV, against a bar of 0.30 and 0.82 for predicting no change", "least_change_taken_as_resolved": "0.45 eV"}}}, "warnings": ["Nothing tests how far the two crystals would react in time, or whether this interface could be grown. Other faces, endings or oxygen contents can give very different values."], "substrate": {"formula": "CuSe2", "space_group": "Pnnm", "lattice_lengths_A": [5.006, 6.195, 3.737], "face": "(101)", "cells_in_the_ending": 1, "outer_planes_before_relaxing": "Se₂, Cu₂ at 0.6 Å, Se₂ at 1.1 Å, Se₂ at 3.0 Å", "on_the_relaxed_bare_face": "each element's outermost atom lies at a depth of 0.0 Å for Se and 0.8 Å for Cu", "bare_work_function_eV": 5.21}, "film": {"formula": "RuO2", "space_group": "P4_2/mnm", "lattice_lengths_A": [4.469, 4.469, 3.11], "face": "(110)", "cells_in_the_ending": 1, "outer_planes_before_relaxing": "O, Ru₂O₂ at 1.2 Å, O at 2.5 Å", "on_the_relaxed_bare_face": "each element's outermost atom lies at a depth of 0.0 Å for O and 1.1 Å for Ru", "note": "The lattice lengths are the unstrained crystal's, and the bare levels the strained film's.", "bare_work_function_eV": 5.48}, "fit": "2 cells of RuO₂(110) on 1 of CuSe₂(101), with [001] along [010], in 38.7 Å² and 72 atoms; the film is strained by −0.4% and −1.1% in the plane and +0.4% along its normal", "values": {"work_of_separation_J_per_m2": 0.96, "shortest_distance_across_A": 1.8, "contact_potential_eV": 0.28}, "standard_errors": {}, "definitions": {"work_of_separation_J_per_m2": "The energy to part the interface into two relaxed slabs, with the film still strained.", "shortest_distance_across_A": "The shortest distance between an atom of the substrate and one of the film.", "contact_potential_eV": "The film's work function less the substrate's, on the bare faces that join."}, "search": ["the learned potential PET-MAD, with D3's dispersion, relaxed 32 placings, and has a work of separation of 0.96 J/m² for this one", "CuSe₂ ends, before relaxing and in one cell of its face, in Se₂, Cu₂ at 0.6 Å, Se₂ at 1.1 Å, Se₂ at 3.0 Å", "RuO₂ ends, before relaxing and in one cell of its face, in O, Ru₂O₂ at 1.2 Å, O at 2.5 Å"], "other_endings": [], "bonding": "shortest distance across 1.80 Å (O–Se, the film's atom first); contacts within 1.17 times their covalent radii and 0.7 Å of both atoms' shortest: O–Se 2.6 per nm² at 1.80 Å, O–Cu 2.6 per nm² at 1.97 Å, Ru–Se 2.6 per nm² at 2.57 Å", "structure": {"cell_A": [[6.195, 0.0, 0.0], [0.0, 6.247, 0.0], [0.0, 0.0, 38.4]], "symbols": "Se Se Cu Cu Se Se Se Se Cu Cu Se Se Se Se Cu Cu Se Se Se Se Cu Cu Se Se O Ru Ru O O O O Ru Ru O O O O Ru Ru O O O O Ru Ru O O O O Ru Ru O O O O Ru Ru O O O O Ru Ru O O O O Ru Ru O O O", "substrate_atoms": 24, "positions_from_the_learned_potential_A": [[2.35, 5.9, 7.43], [0.74, 2.77, 7.43], [0.12, 0.47, 8.2], [2.97, 3.6, 8.21], [3.84, 1.19, 8.44], [5.45, 4.31, 8.43], [2.35, 3.69, 10.57], [0.75, 0.56, 10.57], [6.15, 4.45, 10.97], [3.14, 1.33, 10.97], [3.83, 5.2, 11.59], [5.47, 2.07, 11.59], [2.38, 1.47, 13.47], [0.7, 4.6, 13.45], [0.03, 2.22, 14.06], [3.08, 5.34, 14.03], [3.86, 2.95, 14.53], [5.49, 6.06, 14.62], [2.28, 5.39, 16.44], [0.74, 2.38, 16.52], [6.16, 6.19, 17.12], [3.18, 3.19, 16.96], [3.69, 0.82, 17.33], [5.57, 3.8, 17.78], [3.15, 3.54, 30.97], [3.16, 0.41, 29.69], [4.7, 3.53, 29.87], [4.71, 1.6, 29.83], [4.71, 5.47, 29.83], [3.16, 3.53, 28.57], [3.15, 0.41, 27.82], [3.16, 3.54, 26.63], [4.7, 0.41, 26.6], [4.7, 4.74, 26.62], [4.7, 2.33, 26.61], [3.15, 0.41, 25.38], [3.15, 3.54, 24.68], [3.16, 0.41, 23.44], [4.71, 3.53, 23.44], [4.71, 1.61, 23.44], [4.71, 5.45, 23.43], [3.14, 3.53, 22.24], [3.13, 0.43, 21.5], [3.11, 3.55, 20.36], [4.73, 0.42, 20.33], [4.65, 4.76, 20.32], [4.65, 2.33, 20.3], [3.23, 0.38, 19.0], [0.05, 3.54, 30.97], [0.06, 0.41, 29.69], [1.6, 3.53, 29.87], [1.61, 1.6, 29.83], [1.61, 5.47, 29.83], [0.06, 3.53, 28.57], [0.06, 0.41, 27.82], [0.06, 3.54, 26.63], [1.6, 0.41, 26.6], [1.61, 4.74, 26.62], [1.61, 2.33, 26.61], [0.06, 0.41, 25.38], [0.06, 3.54, 24.68], [0.06, 0.41, 23.45], [1.59, 3.53, 23.45], [1.61, 1.62, 23.46], [1.61, 5.45, 23.45], [0.07, 3.53, 22.19], [0.09, 0.43, 21.51], [0.0, 3.55, 20.23], [1.57, 0.43, 20.25], [1.59, 4.75, 20.2], [1.59, 2.35, 20.17], [0.04, 0.4, 19.05]], "relaxed_positions_A": [[2.35, 5.9, 7.43], [0.74, 2.77, 7.43], [0.12, 0.47, 8.2], [2.97, 3.6, 8.21], [3.84, 1.19, 8.44], [5.45, 4.31, 8.43], [2.35, 3.69, 10.57], [0.75, 0.56, 10.57], [6.15, 4.45, 10.97], [3.14, 1.33, 10.97], [3.83, 5.2, 11.59], [5.47, 2.07, 11.59], [2.38, 1.46, 13.46], [0.7, 4.59, 13.46], [0.02, 2.21, 14.07], [3.09, 5.35, 14.03], [3.84, 2.96, 14.52], [5.5, 6.06, 14.62], [2.27, 5.39, 16.45], [0.72, 2.38, 16.51], [6.15, 6.22, 17.16], [3.15, 3.15, 16.91], [3.67, 0.81, 17.33], [5.53, 3.81, 17.77], [3.15, 3.53, 30.98], [3.16, 0.41, 29.69], [4.7, 3.53, 29.87], [4.71, 1.6, 29.84], [4.71, 5.47, 29.84], [3.16, 3.53, 28.58], [3.16, 0.41, 27.82], [3.16, 3.53, 26.64], [4.71, 0.41, 26.6], [4.71, 4.73, 26.62], [4.71, 2.32, 26.62], [3.16, 0.41, 25.38], [3.16, 3.53, 24.68], [3.16, 0.41, 23.44], [4.72, 3.53, 23.44], [4.71, 1.62, 23.44], [4.71, 5.44, 23.43], [3.14, 3.53, 22.24], [3.13, 0.44, 21.52], [3.12, 3.55, 20.36], [4.74, 0.43, 20.33], [4.65, 4.78, 20.33], [4.65, 2.33, 20.31], [3.23, 0.4, 19.03], [0.06, 3.53, 30.98], [0.06, 0.41, 29.69], [1.61, 3.53, 29.87], [1.61, 1.6, 29.84], [1.61, 5.47, 29.84], [0.06, 3.53, 28.58], [0.06, 0.41, 27.82], [0.06, 3.53, 26.64], [1.61, 0.41, 26.6], [1.61, 4.73, 26.62], [1.61, 2.32, 26.62], [0.06, 0.41, 25.38], [0.06, 3.53, 24.68], [0.07, 0.4, 23.45], [1.6, 3.53, 23.45], [1.61, 1.62, 23.46], [1.61, 5.44, 23.45], [0.07, 3.53, 22.2], [0.09, 0.43, 21.52], [0.0, 3.55, 20.24], [1.59, 0.43, 20.26], [1.58, 4.75, 20.21], [1.58, 2.35, 20.18], [0.04, 0.41, 19.08]], "largest_force_eV_per_A": 0.033}, "run_times": ["structure search with the learned potential PET-MAD and D3 (72 atoms): 123 s on 16 vCPUs (Intel Xeon).", "r²SCAN+rVV10 relaxation of a slab in our DFT code, 3 runs (24 to 72 atoms): 62 to 210 s each on 16 vCPUs (AMD EPYC).", "r²SCAN+rVV10 single point of a slab in our DFT code, 3 runs (24 to 72 atoms): 28 to 121 s each on 16 vCPUs (AMD EPYC)."]}